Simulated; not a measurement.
{"series": "Sc through sheets with no defect", "what_changes": "the sheet", "about": "These values are gathered from the members' own records, and the series may have further members that aren't given here. A pair of members is compared in the methods that have both. The methods disagree on it if two put it in opposite orders, each by more than any stated margin, and it's otherwise too close to tell if one is within that margin. Signs are counted likewise. A percentage is null where the mean size is within the margin. Agreement between methods doesn't show that they're right.", "quantities": [{"quantity": "the barrier for one neutral atom to pass through, from where it lands on the upper face (0 where it falls into the opening; a low one can hide a deep trap, as it leaves out the energy to get away), in eV", "methods_and_checks": ["Plane-wave PAW DFT in our DFT code, on a neutral, free-standing sheet. r²SCAN+rVV10 (in TaS₂ and NbS₂, rev-vdW-DF2) relaxed the minima and paths, which the learned potential PET-MAD-S 1.6 proposed, and the other functionals are single points at its structures. The barriers are unchecked, as we found no measured one for a metal's passage through a known opening. Against related measurements, mostly on supported sheets or bulk crystals, r²SCAN+rVV10 missed two of our marks. Taking a top under the free atom's energy plus 0.3 eV as passable, it gave 4 of 5 reported outcomes (3 of them inferred with DFT's help), but not the only one that was blocked, Au at bilayer silica. For K on graphene it gave a binding 46% (0.46 eV) stronger, and a height just over 7% lower, than those on graphite, against marks of 25% and 7%. It met our marks on 6 bond lengths in graphene's holes (1.2% off on average; 4 are EXAFS fits of N-doped carbon powders) and on adatoms' sites and magnetism (5 of 6 right, but not Co's site). The search can miss a lower path or minimum. A second one, with other random starts and twice the effort, moved 5 of 58 random cases' barriers by over 0.1 eV: one down by 0.4 eV (53%), and four up by 8 to 14%. Another learned potential led DFT to a barrier over 0.1 eV lower in 2 of 27 (by 4 to 5%), and to such a deeper minimum in 1 of 28 (by 7% of its binding). Cells about twice as large moved 10 barriers by 0.05 eV on average (1.5% of their mean, but 45% of the smallest), and their binding energies by up to 7%, though the cases that depend most on the k-mesh weren't among them. In 4 cases VASP, on the same structures, differed by up to 0.02 eV in the barrier (at most 8%) and up to 0.13 eV in the binding energy (29% of that one)."], "members": [{"member": "graphene", "note": "In r²SCAN+rVV10 the cell's moment is 3 μB at the upper landing and 1 at the top, so the barrier assumes that the spin changes freely on the way.", "r²SCAN+rVV10": 7.37, "HSE06+rVV10": 7.76, "rev-vdW-DF2": 7.1, "RPBE": 6.65}, {"member": "hexagonal bilayer SiO₂", "note": "In r²SCAN+rVV10 the cell's moment is 1 μB at the upper landing and 3 at the top, so the barrier assumes that the spin changes freely on the way.", "r²SCAN+rVV10": 1.14, "HSE06+rVV10": 1.19, "rev-vdW-DF2": 1.34, "RPBE": 1.17}, {"member": "monolayer 1H-MoSe₂", "note": "A trap lies on the path, out of which the atom has to climb about 1.8 eV in r²SCAN+rVV10, more than the barrier from above. In r²SCAN+rVV10 the cell's moment is 3 μB at the upper landing and 1 at the top, so the barrier assumes that the spin changes freely on the way.", "r²SCAN+rVV10": 1.16, "HSE06+rVV10": 0.78, "rev-vdW-DF2": 1.16, "RPBE": 1.27}, {"member": "monolayer 1H-MoTe₂", "note": "A trap lies on the path, out of which the atom has to climb about 2.6 eV in r²SCAN+rVV10, more than the barrier from above. In r²SCAN+rVV10 the cell's moment is 3 μB at the upper landing and 1 at the top, so the barrier assumes that the spin changes freely on the way.", "r²SCAN+rVV10": 0.7, "HSE06+rVV10": 0.5, "rev-vdW-DF2": 0.68, "RPBE": 0.75}, {"member": "monolayer 1H-NbS₂", "rev-vdW-DF2": 3.77, "r²SCAN+rVV10": 4.04, "RPBE": 3.6}, {"member": "monolayer 1H-TaS₂", "rev-vdW-DF2": 4.32, "r²SCAN+rVV10": 4.54, "RPBE": 4.1}, {"member": "monolayer 1H-WSe₂", "note": "In r²SCAN+rVV10 the cell's moment is 3 μB at the upper landing and 1 at the top, so the barrier assumes that the spin changes freely on the way.", "r²SCAN+rVV10": 1.58, "HSE06+rVV10": 1.42, "rev-vdW-DF2": 1.62, "RPBE": 1.77}, {"member": "monolayer 1H-WS₂", "note": "In r²SCAN+rVV10 the cell's moment is 3 μB at the upper landing and 1 at the top, so the barrier assumes that the spin changes freely on the way.", "r²SCAN+rVV10": 3.88, "HSE06+rVV10": 3.46, "rev-vdW-DF2": 3.99, "RPBE": 4.36}, {"member": "monolayer 1T-HfSe₂", "note": "The finer k-mesh moved r²SCAN+rVV10's binding energy from 4.56 to 3.95 eV, so it probably depends on the cell's size too. On that mesh the guest leaves a band partly filled, which at this coverage costs an energy that a lone atom wouldn't pay.", "r²SCAN+rVV10": 2.64, "HSE06+rVV10": 2.51, "rev-vdW-DF2": 2.3, "RPBE": 2.32}, {"member": "monolayer 1T-HfS₂", "note": "In r²SCAN+rVV10 the cell's moment is 3 μB at the upper landing and 1 at the top, so the barrier assumes that the spin changes freely on the way. The finer k-mesh moved r²SCAN+rVV10's binding energy from 4.76 to 4.25 eV, so it probably depends on the cell's size too. On that mesh the guest leaves a band partly filled, which at this coverage costs an energy that a lone atom wouldn't pay.", "r²SCAN+rVV10": 3.37, "HSE06+rVV10": 3.27, "rev-vdW-DF2": 2.97, "RPBE": 2.99}, {"member": "monolayer 1T-PtSe₂", "note": "A trap lies on the path, out of which the atom has to climb about 1.5 eV in r²SCAN+rVV10, more than the barrier from above. The finer k-mesh moved r²SCAN+rVV10's barrier from 0.19 to 0.30 eV, so it probably depends on the cell's size too.", "r²SCAN+rVV10": 0.3, "HSE06+rVV10": 0.4, "rev-vdW-DF2": 0.2, "RPBE": 0.24}, {"member": "monolayer 1T-PtS₂", "note": "A trap lies on the path, out of which the atom has to climb about 2.1 eV in r²SCAN+rVV10, more than the barrier from above.", "r²SCAN+rVV10": 0.69, "HSE06+rVV10": 0.9, "rev-vdW-DF2": 0.56, "RPBE": 0.55}, {"member": "monolayer 1T-TiS₂", "r²SCAN+rVV10": 2.77, "HSE06+rVV10": 2.46, "rev-vdW-DF2": 2.59, "RPBE": 2.53}, {"member": "monolayer 1T-ZrS₂", "note": "In r²SCAN+rVV10 the cell's moment is 3 μB at the upper landing and 1 at the top, so the barrier assumes that the spin changes freely on the way. The finer k-mesh moved r²SCAN+rVV10's binding energy from 5.36 to 4.83 eV, so it probably depends on the cell's size too. On that mesh the guest leaves a band partly filled, which at this coverage costs an energy that a lone atom wouldn't pay.", "r²SCAN+rVV10": 2.94, "HSE06+rVV10": 2.79, "rev-vdW-DF2": 2.61, "RPBE": 2.53}, {"member": "monolayer GaS", "note": "A trap lies on the path, out of which the atom has to climb about 1.8 eV in r²SCAN+rVV10, more than the barrier from above. The highest hop stays outside the sheet, on one face, so the crossing itself is easier than the barrier. A negative barrier means that those single points put the top's structure under the landing's, so that they show no barrier at that structure.", "r²SCAN+rVV10": 0.14, "HSE06+rVV10": -0.01, "rev-vdW-DF2": 0.34, "RPBE": 0.25}, {"member": "monolayer GaSe", "note": "A trap lies on the path, out of which the atom has to climb about 1.5 eV in r²SCAN+rVV10, more than the barrier from above. The finer k-mesh moved r²SCAN+rVV10's binding energy from 2.74 to 2.48 eV, so it probably depends on the cell's size too.", "r²SCAN+rVV10": 0.75, "HSE06+rVV10": 0.61, "rev-vdW-DF2": 0.9, "RPBE": 1.03}, {"member": "monolayer InSe", "HSE06+rVV10": 0.89, "rev-vdW-DF2": 0.85, "RPBE": 1.07}, {"member": "monolayer h-BN", "note": "In r²SCAN+rVV10 the cell's moment is 3 μB at the upper landing and 1 at the top, so the barrier assumes that the spin changes freely on the way.", "r²SCAN+rVV10": 5.22, "HSE06+rVV10": 5.43, "rev-vdW-DF2": 4.96, "RPBE": 4.57}]}, {"quantity": "the atom's binding energy in the deepest minimum that was found at the opening with the sheet's atoms in their places, from the free atom (positive where it binds), in eV", "methods_and_checks": ["Plane-wave PAW DFT in our DFT code, on a neutral, free-standing sheet. r²SCAN+rVV10 (in TaS₂ and NbS₂, rev-vdW-DF2) relaxed the minima and paths, which the learned potential PET-MAD-S 1.6 proposed, and the other functionals are single points at its structures. The barriers are unchecked, as we found no measured one for a metal's passage through a known opening. Against related measurements, mostly on supported sheets or bulk crystals, r²SCAN+rVV10 missed two of our marks. Taking a top under the free atom's energy plus 0.3 eV as passable, it gave 4 of 5 reported outcomes (3 of them inferred with DFT's help), but not the only one that was blocked, Au at bilayer silica. For K on graphene it gave a binding 46% (0.46 eV) stronger, and a height just over 7% lower, than those on graphite, against marks of 25% and 7%. It met our marks on 6 bond lengths in graphene's holes (1.2% off on average; 4 are EXAFS fits of N-doped carbon powders) and on adatoms' sites and magnetism (5 of 6 right, but not Co's site). The search can miss a lower path or minimum. A second one, with other random starts and twice the effort, moved 5 of 58 random cases' barriers by over 0.1 eV: one down by 0.4 eV (53%), and four up by 8 to 14%. Another learned potential led DFT to a barrier over 0.1 eV lower in 2 of 27 (by 4 to 5%), and to such a deeper minimum in 1 of 28 (by 7% of its binding). Cells about twice as large moved 10 barriers by 0.05 eV on average (1.5% of their mean, but 45% of the smallest), and their binding energies by up to 7%, though the cases that depend most on the k-mesh weren't among them. In 4 cases VASP, on the same structures, differed by up to 0.02 eV in the barrier (at most 8%) and up to 0.13 eV in the binding energy (29% of that one)."], "members": [{"member": "graphene", "r²SCAN+rVV10": 1.56, "HSE06+rVV10": 1.2, "rev-vdW-DF2": 1.55, "RPBE": 0.86}, {"member": "hexagonal bilayer SiO₂", "r²SCAN+rVV10": 0.49, "HSE06+rVV10": 0.13, "rev-vdW-DF2": 0.56, "RPBE": -0.44}, {"member": "monolayer 1H-MoSe₂", "note": "In r²SCAN+rVV10 a minimum with an atom of the sheet out of its place lies 0.71 eV deeper.", "r²SCAN+rVV10": 2.0, "HSE06+rVV10": 1.61, "rev-vdW-DF2": 1.89, "RPBE": 1.3}, {"member": "monolayer 1H-MoTe₂", "note": "In its deepest minimum the guest has taken the site of one Mo, which it has pushed 1.9 Å away. That minimum still counts, as that atom keeps at least half of its bonds.", "r²SCAN+rVV10": 3.66, "HSE06+rVV10": 3.9, "rev-vdW-DF2": 3.45, "RPBE": 2.73}, {"member": "monolayer 1H-NbS₂", "rev-vdW-DF2": 6.89, "r²SCAN+rVV10": 6.69, "RPBE": 6.15}, {"member": "monolayer 1H-TaS₂", "rev-vdW-DF2": 6.4, "r²SCAN+rVV10": 6.27, "RPBE": 5.66}, {"member": "monolayer 1H-WSe₂", "r²SCAN+rVV10": 1.58, "HSE06+rVV10": 1.18, "rev-vdW-DF2": 1.49, "RPBE": 0.91}, {"member": "monolayer 1H-WS₂", "r²SCAN+rVV10": 1.87, "HSE06+rVV10": 1.43, "rev-vdW-DF2": 1.81, "RPBE": 1.18}, {"member": "monolayer 1T-HfSe₂", "note": "The finer k-mesh moved r²SCAN+rVV10's binding energy from 4.56 to 3.95 eV, so it probably depends on the cell's size too. On that mesh the guest leaves a band partly filled, which at this coverage costs an energy that a lone atom wouldn't pay.", "r²SCAN+rVV10": 3.95, "HSE06+rVV10": 3.56, "rev-vdW-DF2": 4.15, "RPBE": 3.59}, {"member": "monolayer 1T-HfS₂", "note": "The finer k-mesh moved r²SCAN+rVV10's binding energy from 4.76 to 4.25 eV, so it probably depends on the cell's size too. On that mesh the guest leaves a band partly filled, which at this coverage costs an energy that a lone atom wouldn't pay.", "r²SCAN+rVV10": 4.25, "HSE06+rVV10": 3.83, "rev-vdW-DF2": 4.41, "RPBE": 3.82}, {"member": "monolayer 1T-PtSe₂", "note": "In its deepest minimum the guest has taken the site of one Pt, which it has pushed 1.8 Å away. That minimum still counts, as that atom keeps at least half of its bonds. The finer k-mesh moved r²SCAN+rVV10's barrier from 0.19 to 0.30 eV, so it probably depends on the cell's size too.", "r²SCAN+rVV10": 5.81, "HSE06+rVV10": 5.46, "rev-vdW-DF2": 5.6, "RPBE": 5.1}, {"member": "monolayer 1T-PtS₂", "note": "In its deepest minimum the guest has taken the site of one Pt, which it has pushed 1.7 Å away. That minimum still counts, as that atom keeps at least half of its bonds.", "r²SCAN+rVV10": 6.11, "HSE06+rVV10": 5.77, "rev-vdW-DF2": 5.88, "RPBE": 5.35}, {"member": "monolayer 1T-TiS₂", "r²SCAN+rVV10": 6.17, "HSE06+rVV10": 5.47, "rev-vdW-DF2": 6.1, "RPBE": 5.55}, {"member": "monolayer 1T-ZrS₂", "note": "The finer k-mesh moved r²SCAN+rVV10's binding energy from 5.36 to 4.83 eV, so it probably depends on the cell's size too. On that mesh the guest leaves a band partly filled, which at this coverage costs an energy that a lone atom wouldn't pay.", "r²SCAN+rVV10": 4.83, "HSE06+rVV10": 4.34, "rev-vdW-DF2": 4.92, "RPBE": 4.41}, {"member": "monolayer GaS", "note": "In r²SCAN+rVV10 a minimum with an atom of the sheet out of its place lies 0.81 eV deeper.", "r²SCAN+rVV10": 2.57, "HSE06+rVV10": 2.27, "rev-vdW-DF2": 2.68, "RPBE": 2.14}, {"member": "monolayer GaSe", "note": "In r²SCAN+rVV10 a minimum with an atom of the sheet out of its place lies 0.79 eV deeper. The finer k-mesh moved r²SCAN+rVV10's binding energy from 2.74 to 2.48 eV, so it probably depends on the cell's size too.", "r²SCAN+rVV10": 2.48, "HSE06+rVV10": 2.19, "rev-vdW-DF2": 2.55, "RPBE": 2.01}, {"member": "monolayer InSe", "note": "In r²SCAN+rVV10 a minimum with an atom of the sheet out of its place lies 0.44 eV deeper.", "r²SCAN+rVV10": 3.18, "HSE06+rVV10": 2.85, "rev-vdW-DF2": 3.24, "RPBE": 2.74}, {"member": "monolayer h-BN", "r²SCAN+rVV10": 0.65, "HSE06+rVV10": 0.29, "rev-vdW-DF2": 0.53, "RPBE": -0.06}], "agreement": {"margin": 0.1, "all methods": {"on_each_member's_sign": {"agree": 16}, "on_each_pair's_order": {"agree": 143, "disagree": 2, "too_close_to_tell": 8}}, "rev-vdW-DF2 against r²SCAN+rVV10": {"on_each_member's_sign": {"agree": 18, "disagree": 0}, "on_each_pair's_order": {"agree": 147, "disagree": 0, "too_close_to_tell": 6}, "mean_difference": -0.00111, "mean_absolute_difference_as_percent_of_the_mean_size": 3.4, "mean_absolute_difference_in_changes_between_members_as_percent_of_their_mean_size": 6.9}, "RPBE against r²SCAN+rVV10": {"on_each_member's_sign": {"agree": 16}, "on_each_pair's_order": {"agree": 148, "disagree": 0, "too_close_to_tell": 5}, "mean_difference": -0.618, "mean_absolute_difference_as_percent_of_the_mean_size": 17.3, "mean_absolute_difference_in_changes_between_members_as_percent_of_their_mean_size": 8.1}, "HSE06+rVV10 against r²SCAN+rVV10": {"on_each_member's_sign": {"agree": 16, "disagree": 0}, "on_each_pair's_order": {"agree": 114, "too_close_to_tell": 5}, "mean_difference": -0.355, "mean_absolute_difference_as_percent_of_the_mean_size": 12.0, "mean_absolute_difference_in_changes_between_members_as_percent_of_their_mean_size": 7.5}}}]}